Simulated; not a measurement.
{"formula": "In6TeO12", "space_group": "R-3", "property": "large polarons", "method": {"name": "r²SCAN, by Fröhlich's model and Feynman's solution of it, from the band masses, the Born charges and the vibrations at Γ", "program": "dft", "known_error": "In our tests on six simple semiconductors and halides, the electrons' coupling lay within 20% of the value that follows from measurements in five (listed by Devreese, arXiv:cond-mat/0004497) and was half of it in CuCl (whose measured phonon we took from memory), and holes, edges of d or f bands and compounds of Pb, Bi or Po weren't tested."}, "notes": ["Spin–orbit coupling is left out. Where an edge is made of the levels of In or Te, other than s levels, it can change that carrier's mass severalfold, and the other values change with the mass.", "Masses are in electron masses, at the polar phonons' energy from each band edge, and α is the Fröhlich coupling. The model leaves out short-range forces, which can trap a carrier whatever its α.", "Here k is in the reciprocal vectors of the cell that is given.", "The remaining notes are on the crystal's structure and ground state.", "The gap of an oxide of Zn, Cd, In or tetravalent Sn in r²SCAN is often half the real one."], "structure": {"cell": {"a": 9.479, "c": 9.016}, "sites": [["In", "18f", 0.0361, 0.2507, 0.6447], ["Te", "3a", 0, 0, 0], ["O", "18f", 0.0221, 0.2207, 0.3962], ["O", "18f", 0.0272, 0.1839, 0.8842]], "relaxed_in": "r²SCAN", "starting_structure": "a calculated one from the Materials Project"}, "values": {"electron_frohlich_coupling": 1.18, "electron_polaron_binding_meV": 70, "electron_polaron_mass_m_e": 0.27, "hole_frohlich_coupling": null, "hole_polaron_binding_meV": null, "hole_polaron_mass_m_e": null, "mean_longitudinal_polar_phonon_meV": 58}, "ground_state": {"method": "r²SCAN", "program": "dft", "energy_above_hull_meV_per_atom": 4, "magnetic_order": "none"}, "notes_on_the_results": {"notes": ["ε∞ is 4.32 and ε₀ is 14.7, and 1/ε∞ − 1/ε₀, as a mean over directions, is 0.163. The longitudinal polar modes that screen most lie between 26 and 87 meV. One mean stands for them only roughly.", "Electrons, at Γ: the conductivity mass is 0.22, and α uses ⟨√m⟩² = 0.21. Summed over the polar modes, α is 1.18, and with a mean phonon of 58 meV the length √(ħ/2mω) is 17.5 Å. The polaron is bound by 70.1 meV, and its mass is 0.27.", "Holes, at Γ: the conductivity mass is 13, and α uses ⟨√m⟩² = 6.9. Summed over the polar modes, α is 6.72, and with a mean phonon of 59 meV the length √(ħ/2mω) is 3.1 Å. The polaron is bound by 451 meV, and its mass is 150. By direction and band, the masses run from about 4.0 to 14 or more, so one mass stands for them only roughly. The polaron's binding and mass are unsure, since so strongly coupled a carrier may well trap itself and hop, which a large polaron's model doesn't describe. Many carriers would lie further from the edge than the band was followed, so the conductivity mass and the polaron's mass are rough. None of these numbers for the holes counts as a value, since in some directions their band turns back short of the energy at which its mass is fitted, so that the fitted masses jump from one direction to the next, and since in r²SCAN another valley at a point near k = (0.89, −0.64, 0.21), or a flat stretch of the band, lies within 0.05 eV of their edge, and the model leaves that out.", "Each band within 0.12 eV of an edge is calculated out to 0.4 Å⁻¹ from it, and interpolated smoothly between the calculated directions. The conductivity mass is from the carriers' mean squared speed in those bands, by Boltzmann's weights. Their kT is set to two fifths of the phonons' energy, so that a parabolic band's current would be carried at that energy.", "For the coupling and the range of masses, a band is taken as a parabola in each direction, which understates α and the polaron's mass where it flattens further out. Where it doesn't reach the phonons' energy, the parabola is fitted where it comes nearest to that, and is rough. In the coupling, a split-off band counts by its Boltzmann factor at 300 K, or is left out if it's over 0.04 eV away and flat in some direction. A polaron's mass is the conductivity mass times the factor that Feynman's whole solution gives for the ellipsoid that best fits its band."]}, "run_times": {"this_property": ["r²SCAN DFPT Γ-point phonons, permittivity and Born charges with their ground state (19 atoms, 81 k-points, 81-point k-mesh for the density and further k-points of its own for the field's response): 58 s on 16 vCPUs (AMD EPYC).", "r²SCAN single point with band energies (19 atoms, 54 k-points, bands at 77 k-points): 6 s on 16 vCPUs (AMD EPYC).", "r²SCAN single point with band energies, 3 runs (19 atoms, 54 k-points): from 9 s (bands at 15 k-points) to 12 s (bands at 30 k-points) on 4 vCPUs (AMD EPYC), summing to 32 s.", "Together these used 19 vCPU-minutes."]}}